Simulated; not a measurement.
{"formula": "La2SiCl2", "space_group": "R-3m", "property": "relaxed structure and formation energy", "method": {"name": "r²SCAN+rVV10", "program": "dft", "known_error": "On layered crystals in our tests, it missed measured formation enthalpies by 0.08 eV per atom and volumes by 1.9% on average. Its competing phases and elements may have used any of our builds. Put on one zero, their energies agreed within 0.13 meV per atom in nine of ten, but about one magnetic run in fifty ended in another state."}, "notes": ["The hull is built from a list of measured and predicted phases of these elements, in the same method. Most of those were relaxed by a learned potential and then loosely by DFT, which in a few left the potential's cell as it was.", "The formation energy is relative to double hcp La, diamond Si and Cl₂ molecules.", "Our list of phases has no other structure of this formula, so none was compared."], "caution": "Some of these results are doubtful; see the notes after them.", "structure": {"cell": {"a": 4.351, "c": 27.916}, "sites": [["La", "6c", 0, 0, 0.3951], ["Si", "3a", 0, 0, 0], ["Cl", "6c", 0, 0, 0.2159]], "relaxed_in": "r²SCAN+rVV10", "before_relaxation": {"source": "a calculated one, made by putting other elements into a structure from the Materials Project or the Crystallography Open Database and relaxing it with the learned potential PET-OMat", "space_group": "R-3m", "cell": {"a": 4.358, "c": 30.558}, "sites": [["La", "6c", 0, 0, 0.3898], ["Si", "3a", 0, 0, 0], ["Cl", "6c", 0, 0, 0.2254]]}}, "values": {"formation_energy_eV_per_atom": -1.892, "energy_above_hull_meV_per_atom": 30, "cohesive_energy_eV_per_atom": 5.07, "band_gap_eV": 0.46, "gap_is_direct": false, "least_direct_gap_eV": 0.57, "density_g_per_cm3": 4.1, "volume_Å3_per_atom": 30.52, "magnetic_order": "none", "dimensions_of_bonding": 2, "is_polar": false, "nearest_neighbours_Å": {"La–Cl": 2.96, "La–Si": 3.05}, "neighbours": {"La": "3 Cl at 2.96 Å and 3 Si at 3.05 Å", "Si": "6 La at 3.05 Å [octahedron]", "Cl": "3 La at 2.96 Å"}, "lowest_mixture_of_other_formulas": [{"formula": "La3SiCl3", "space_group": "I4_132", "share_of_atoms": 0.636, "formation_energy_eV_per_atom": -1.987, "structure_is_from": "the Materials Project"}, {"formula": "La3Si3Cl2", "space_group": "C2/m", "share_of_atoms": 0.291, "formation_energy_eV_per_atom": -1.543, "structure_is_from": "the Materials Project"}, {"formula": "LaCl3", "space_group": "P6_3/m", "share_of_atoms": 0.073, "formation_energy_eV_per_atom": -2.871, "structure_is_from": "the Materials Project"}], "energy_above_that_mixture_meV_per_atom": 30}, "notes_on_the_results": {"notes": ["DFT reaches this structure both by itself and after a learned potential has taken the relaxation's first steps. No distortion of lower symmetry was looked for, except any that an order of spins or orbitals brings, so the crystal may be unstable against one.", "With a gap as narrow as this crystal's, r²SCAN+rVV10 can put the wrong valley lowest, as it does in Ge.", "Through its 3 Cl, La shares corners with 6 La (La–Cl–La 95°). That count leaves out Si.", "The strongest bonds, judged by their lengths, form layers, and the shortest contact between those is Cl–Cl at 3.72 Å.", "No moments survive from a start with parallel spins.", "The band gap is indirect, from Γ to the zone-boundary point k = (0, 0.5, 1). The least direct gap lies at the zone-boundary point k = (0, 0.5, 1). Here k is in the reciprocal axes of the conventional cell.", "In r²SCAN+rVV10, a gap as narrow as this crystal's is often half the real one, or less."]}, "run_times": {"relaxation_and_ground_state": ["The learned potential PET-MAD, first guess at the structure, which DFT may not use (5 atoms): 9 s on 4 vCPUs (AMD EPYC).", "r²SCAN+rVV10 single point, 4 runs (5 atoms): from 8 s to 14 s (both of those: 392 k-points) on 4 vCPUs (Intel Xeon), summing to 46 s.", "r²SCAN+rVV10 relaxation, 3 runs (5 atoms): from 6 s (64 k-points, 2 steps) to 14 s (121 k-points, 6 steps) on 4 vCPUs (Intel Xeon), summing to 31 s.", "r²SCAN+rVV10 relaxation (5 atoms, 338 k-points, 2 steps): 4 s on 16 vCPUs (Intel Xeon).", "r²SCAN+rVV10 single point with band energies, 2 runs (5 atoms, 196 k-points): 7 s (bands at 21 k-points) and 16 s (bands at 89 k-points) on 4 vCPUs (Intel Xeon).", "Together these used 8.3 vCPU-minutes."]}}